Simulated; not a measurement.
{"formula": "SrLa2GeN", "space_group": "P4/mmm", "property": "Bader charges", "method": {"name": "r²SCAN+rVV10, with Bader's analysis of the density", "program": "our DFT code", "known_error": "In our tests on over 100 crystals, our DFT code's and VASP's mean charges of an element differed by 0.01 e in the median, and by about 0.3 e at most, in perchlorates, where our DFT code's match a calculation with all the electrons."}, "notes": ["A Bader charge is not an oxidation state: in a salt it's usually smaller, and in an alloy it also counts how the atoms share the space.", "Our own script averages the atoms' charges, and gives any maximum of the density on a bond between two like atoms of a non-metal or metalloid to those atoms.", "Electrons between the atoms, as in an electride, count as an atom's unless the density has a maximum there."], "values": {"mean_charges_e": {"Sr": 1.29, "La": 1.35, "Ge": -2.12, "N": -1.87}, "mean_basin_volumes_Å3": {"Sr": 19.2, "La": 24.7, "Ge": 43.5, "N": 15.3}}, "structure": {"cell": {"a": 5, "c": 5.092}, "sites": [["Sr", "1a", 0, 0, 0], ["La", "2e", 0, 0.5, 0.5], ["Ge", "1c", 0.5, 0.5, 0], ["N", "1b", 0, 0, 0.5]], "relaxed_in": "r²SCAN+rVV10", "starting_structure": "a calculated one from the Alexandria database"}, "ground_state": {"method": "r²SCAN+rVV10", "program": "our DFT code", "energy_above_hull_meV_per_atom": 83, "magnetic_order": "none"}, "run_times": {"this_property": ["Our DFT code, r²SCAN+rVV10 single point with Bader charges (5 atoms, 686 k-points): 16 s on 4 vCPUs (Intel Xeon)."]}}